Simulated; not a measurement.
{"formula": "RbAgTcF6", "space_group": "P-31c", "property": "band gap", "method": {"name": "HSE06, without phonons or spin–orbit coupling", "program": "dft", "known_error": "In our one test on a magnet of a 4d or 5d metal HSE06's gap was about 2 eV wider than the measured one, and in 44 magnetic insulators of 3d metals it missed by 0.7 eV on average."}, "notes": ["The least direct gap is taken within one spin.", "HSE06's band edges were sought on its k-mesh, at points where the ground state's bands lie at or near their edges, and where its own levels pointed to a narrower gap. So a place that symmetry doesn't fix is usually taken from those bands, and is only rough.", "Excitations within a partly filled d shell can absorb light far below this gap.", "Coordinates of k are in the reciprocal axes of the conventional cell.", "The remaining notes are on the crystal's structure and ground state.", "r²SCAN can choose the wrong magnetic order, or give one to a crystal that really has none."], "caution": "The crystal's structure or ground state is in some doubt; see the notes after the results.", "structure": {"cell": {"a": 6.425, "c": 7.885}, "sites": [["Rb", "2c", "1/3", "2/3", 0.25], ["Ag", "2b", 0, 0, 0], ["Tc", "2d", "2/3", "1/3", 0.25], ["F", "12i", 0.096, 0.4066, 0.6097]], "relaxed_in": "r²SCAN", "starting_structure": "a calculated one from the Alexandria database"}, "values": {"band_gap_eV": 4.21, "gap_type": "between opposite spins", "valence_top_at": "M", "conduction_bottom_at": "near k = (0.67, −0.33, 0.08)", "least_direct_gap_eV": 4.71, "least_direct_gap_at": "Γ"}, "ground_state": {"method": "r²SCAN", "program": "dft", "energy_above_hull_meV_per_atom": 42, "band_gap_eV": 2.61, "magnetic_order": "ferromagnetic", "kind_of_order_is_decided_in_this_method": false}, "notes_on_the_results": {"notes": ["The valence top is in the majority spin, and the conduction bottom in the other.", "The remaining notes are on the crystal's structure and ground state.", "The magnetic order is undecided, since the lowest states are too close to rank with confidence.", "The gap depends on the order: in r²SCAN and on the same k-points, another state, with opposed spins and no net moment, has a gap that is 0.09 eV wider."]}, "run_times": {"this_property": ["HSE06 single point with band energies (18 atoms, 24 k-points, bands at 2 k-points, spin-polarised): 63 s on 16 vCPUs (Intel Xeon)."]}}